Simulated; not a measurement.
{"formula": "CaAu4ZnAl2", "space_group": "R-3m", "property": "Bader charges", "method": {"name": "r²SCAN, with Bader's analysis of the density", "program": "our DFT code", "known_error": "In our tests on over 100 crystals, our DFT code's and VASP's mean charges of an element differed by 0.01 e in the median, and by about 0.3 e at most, in perchlorates, where our DFT code's match a calculation with all the electrons."}, "notes": ["Sites are numbered by element in the order of the structure's list, and are given only where an element's atoms differ by 0.05 e or more.", "A Bader charge is not an oxidation state: in a salt it's usually smaller, and in an alloy it also counts how the atoms share the space.", "Our own script averages the atoms' charges, and gives any maximum of the density on a bond between two like atoms of a non-metal or metalloid to those atoms.", "Electrons between the atoms, as in an electride, count as an atom's unless the density has a maximum there.", "The values leave out spin–orbit coupling."], "values": {"mean_charges_e": {"Ca": 1.46, "Au": -1.36, "Zn": 0.63, "Al": 1.68}, "charges_of_unlike_sites_e": {"Au1": -1.02, "Au2": -1.71}, "mean_basin_volumes_Å3": {"Ca": 14.0, "Au": 26.7, "Zn": 10.8, "Al": 9.1}}, "structure": {"cell": {"a": 4.387, "c": 26.932}, "sites": [["Ca", "3a", 0, 0, 0], ["Au", "6c", 0, 0, 0.1346], ["Au", "6c", 0, 0, 0.4009], ["Zn", "3b", 0, 0, 0.5], ["Al", "6c", 0, 0, 0.2414]], "relaxed_in": "r²SCAN", "starting_structure": "a calculated one from the Alexandria database"}, "ground_state": {"method": "r²SCAN", "program": "our DFT code", "energy_above_hull_meV_per_atom": 93, "magnetic_order": "none"}, "run_times": {"this_property": ["Our DFT code, r²SCAN single point with Bader charges (8 atoms, 722 k-points): 21 s on 4 vCPUs (AMD EPYC)."]}}